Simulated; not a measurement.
{"formula": "BaSn2S4", "space_group": "Pnma", "property": "band gap under pressure", "method": {"name": "r²SCAN+rVV10, from cells of slightly less and more volume with the shape and atoms relaxed, at 0 K", "program": "dft", "known_error": "In our tests of r²SCAN on nine mostly stiff crystals without moments, the gap's dE/d ln V was on average 1.0 eV from the measured one and its dE/dP 7 meV per GPa, though a soft crystal's error per GPa can be many times that."}, "notes": ["The slopes leave out spin–orbit coupling, which can change them.", "The remaining notes are on the crystal's structure and ground state.", "The gap in r²SCAN+rVV10 is typically 20 to 30% too narrow, by our tests."], "caution": "Some of these results are doubtful; see the notes after them.", "structure": {"cell": {"a": 14.942, "b": 8.839, "c": 6.649}, "sites": [["Ba", "4c", 0.2287, 0.25, 0.4689], ["Sn", "4a", 0, 0, 0], ["Sn", "4c", 0.419, 0.25, 0.9047], ["S", "4c", 0.0642, 0.25, 0.7548], ["S", "4c", 0.4219, 0.25, 0.2621], ["S", "8d", 0.1563, 0.5375, 0.2546]], "relaxed_in": "r²SCAN+rVV10", "starting_structure": "a calculated one from the Alexandria database"}, "values": {"gap_slope_with_pressure_meV_per_GPa": null, "gap_slope_with_log_volume_eV": null, "least_direct_gap_slope_with_log_volume_eV": null, "hydrostatic_bulk_modulus_GPa": 28.6}, "ground_state": {"method": "r²SCAN+rVV10", "program": "dft", "energy_above_hull_meV_per_atom": 102, "band_gap_eV": 1.52, "band_gap_with_spin_orbit_eV": 1.52, "magnetic_order": "none"}, "notes_on_the_results": {"notes": ["With 2% less and more volume (steps of 0.02 in ln V), and the shape and atoms relaxed, the pressure changes by +0.43 and −0.71 GPa, which is a bulk modulus of 28.6 GPa. Each 1% of volume changes a by 1.14%, b by −0.42% and c by 0.29%.", "The r²SCAN+rVV10 gap changes by −56 meV when squeezed and by +66 meV when stretched. Those make no single slope. The squeezed side alone gives a dE/d ln V of 2.79 eV and the stretched side 3.31, and neither counts as a result.", "The least direct gap changes by −41 meV when squeezed and by +52 meV when stretched. Those make no single slope. The squeezed side alone gives a dE/d ln V of 2.06 eV and the stretched side 2.62, and neither counts as a result."]}, "run_times": {"this_property": ["r²SCAN+rVV10 relaxation in a fixed cell, 8 runs (28 atoms, 48 k-points): from 18 s (1 step) to 47 s (4 steps) on 16 vCPUs (AMD EPYC), summing to 4.8 min.", "r²SCAN+rVV10 single point with band energies, 3 runs (28 atoms, 12 k-points, bands at 36 k-points): 15 to 21 s each on 16 vCPUs (AMD EPYC), summing to 56 s.", "Together these used 92 vCPU-minutes."]}}